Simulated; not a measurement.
{"material": "amorphous SiO₂/largely crystalline HfO₂ with an oxide layer of 75% Dy and 25% Sn", "family": "dipole layers between amorphous silica and largely crystalline hafnia", "design": {"dopant": "Dy", "codopant": "Sn", "share": 25}, "added_cations_1e14_per_cm2": {"Dy": 5.44, "Sn": 1.81}, "method": "Learned potentials made this structure. NEP89 quenched the two films, and PET-MAD relaxed them, and then, with every mass set to 25 u, melted the middle of the stack at 5000 K, held it at 3200 K for 4.5 ps, cooled it to 1400 K in 9 ps and then to 100 K, and relaxed it. r²SCAN in our DFT code at 500 eV (PAW, Γ point, dipole correction) then relaxed it for up to 12 steps, towards 0.12 eV/Å. Atoms tagged 0 stayed where the potentials put them, and those tagged 2 moved as one body. The undoped stacks' and crystalline oxides' values were calculated beforehand in our DFT code, with the same PAW files. A threshold shift is the vacuum step of a blank, which is the same stack with a layer of HfO₂, less this stack's. The learned potential is poor for open 4f shells, so it melted Y in place of Dy, and only the DFT relaxation tells the two apart. There Dy is trivalent, with its 4f electrons held in the core, so their levels are left out of the gap.", "check_against_measurements": "This method missed its check: for six elements, differences between mean shifts were 0.32 V off, where 0.25 was allowed and predicting no change gives 0.44. That supports a large change's direction, and not its size. The other quantities are unchecked. Measured with Dy alone, in other stacks: about −0.25 V from a 1 nm cap, of which an unknown share reached the interface (Van Elshocht et al., Journal of Vacuum Science and Technology B 27, 209, 2009). No measured shift was compared for Sn.", "limits": "There is no silicon channel, gate metal or fixed charge, and the layer was put at the interface by hand. The potentials have no explicit long-range electrostatics. PET-MAD's energies favour large dipoles more than r²SCAN's do, so it probably exaggerates differences between layers. The slab's free faces can set its gap. The melt's height is fixed by an assumed volume for each oxide, which the added thickness mostly repeats.", "note": "This is one small glass. Its step scatters from glass to glass by 0.6 to 1.2 V, depending on the layer, so only the mean of many is a prediction. A state's shares are as our DFT code divides it among the atoms, and another division would give other shares.", "caution": "Some of these results are doubtful; see the notes after them.", "zero_of_the_shifts": "The blank only adds HfO₂ to HfO₂, which should shift nothing, yet its vacuum step lies 0.26 ± 0.05 V from that of the stack with no layer, for an unknown cause. So the zero of these shifts is unsure by about that much, and those from the blank were mostly more negative than the measured ones. This layer's mean shift is negative from the blank and positive from the stack with no layer, so the calculation doesn't show which way it moves a threshold.", "threshold_shift_of_all_cells_V": {"mean": -0.245, "standard_error": 0.073, "cells": 123, "mean_from_the_stack_with_no_layer": 0.01}, "r2SCAN": {"vacuum_step_hafnia_less_silica_eV": -1.669, "slab_gap_eV": 3.865, "highest_filled_state_shares": {"Si": 0.01, "O": 0.95, "Hf": 0.03, "Dy": 0.02, "Sn": 0.0}, "lowest_empty_state_shares": {"Si": 0.06, "O": 0.6, "Hf": 0.01, "Dy": 0.01, "Sn": 0.32}, "threshold_shift_V": -0.636, "largest_force_left_eV_per_angstrom": 0.077, "dopants": {"Dy": {"effective_coordination_number": 5.69, "oxygen_bond_angstrom": 2.275, "share_of_its_oxygens_on_Si": 0.46, "share_of_its_oxygens_on_Hf": 0.58}, "Sn": {"effective_coordination_number": 4.55, "oxygen_bond_angstrom": 1.977, "share_of_its_oxygens_on_Si": 0.62, "share_of_its_oxygens_on_Hf": 0.38}}, "Si_O_Si_bridges": 40, "oxygens_on_one_Si": 16, "O_O_bonds": 0}, "structure_from_the_learned_potentials": {"cell_angstrom": [10.5, 10.5, 29.0], "elements": "Si O Si Si Si O O Si O O Si O O O O O Si O Si O O O O Si O Si Si O O O O Si O O O Si Si Si O O O Si Si Si Si O Si O O O O O O Si O O Si O O O O O O O O O Si O O Si O O Hf Hf O O O O Hf O Hf O O O O O O O Hf O O O O Hf Hf O O O Hf Hf O O Hf Hf O O O Hf O O O O O O O Hf Hf O Hf O O O O O O O O Hf O Hf O Hf Hf O O Hf O Hf O Hf O Hf Hf O Dy O O O Dy O O Dy O Dy Dy Sn O O O Dy O O Sn O O", "tags": "000101000001100001110101011000110100001110110110101011000011010011101011212221211122111211212222122122212211221122212211112211121211211221221111111111111111111111111", "positions_angstrom": [[4.517, 4.554, 6.108], [3.075, 4.313, 6.801], [4.161, 9.939, 6.125], [6.452, 7.907, 11.928], [8.043, 7.101, 6.191], [4.218, 0.656, 10.166], [4.951, 3.144, 5.452], [3.866, 0.668, 8.606], [1.1, 3.578, 8.468], [8.564, 9.489, 8.557], [5.426, 1.963, 6.469], [9.064, 10.401, 11.042], [8.549, 2.216, 12.162], [9.339, 2.092, 8.196], [1.422, 2.11, 6.361], [8.844, 5.83, 5.594], [1.598, 0.598, 6.942], [4.892, 8.616, 11.547], [2.413, 10.245, 14.464], [7.449, 8.337, 10.714], [9.036, 8.365, 6.253], [4.09, 4.787, 11.432], [6.899, 2.22, 7.034], [0.544, 7.653, 14.641], [2.257, 0.732, 8.42], [5.569, 5.159, 10.975], [8.788, 9.079, 10.141], [7.51, 6.721, 7.688], [4.508, 1.939, 7.822], [8.569, 0.456, 6.3], [0.617, 5.867, 11.498], [0.506, 7.51, 11.642], [5.689, 4.797, 7.215], [0.765, 3.679, 12.778], [2.621, 10.382, 5.906], [6.006, 6.187, 7.987], [9.541, 4.578, 6.31], [8.461, 1.982, 6.815], [2.109, 7.956, 11.572], [5.7, 5.894, 9.527], [10.104, 8.122, 10.44], [9.264, 9.726, 7.089], [10.272, 4.467, 11.784], [4.564, 4.218, 16.028], [1.624, 3.633, 6.915], [1.625, 0.975, 13.881], [8.284, 0.594, 12.285], [5.227, 0.574, 5.654], [6.182, 6.308, 11.969], [0.638, 4.596, 6.051], [9.922, 3.705, 10.394], [5.017, 7.252, 7.266], [1.666, 8.834, 14.667], [3.489, 8.211, 12.407], [9.304, 4.631, 7.943], [4.519, 5.859, 5.117], [5.155, 7.275, 5.64], [0.322, 10.137, 7.134], [8.876, 0.277, 13.755], [3.806, 7.021, 13.407], [6.736, 7.377, 5.256], [8.815, 4.738, 12.455], [4.384, 8.617, 5.219], [4.37, 9.854, 7.765], [10.402, 7.82, 13.104], [6.631, 3.906, 11.117], [7.641, 3.59, 12.354], [8.979, 3.137, 5.793], [1.783, 6.028, 18.105], [10.008, 3.449, 8.828], [3.415, 9.732, 13.098], [6.885, 3.425, 13.745], [3.622, 3.007, 22.363], [3.821, 2.366, 18.326], [8.865, 1.596, 21.877], [3.624, 1.635, 23.837], [1.875, 4.125, 22.06], [3.62, 8.691, 20.293], [0.123, 3.01, 22.358], [7.09, 0.781, 19.85], [5.346, 10.238, 19.92], [10.388, 0.684, 16.084], [5.371, 1.596, 21.877], [3.62, 6.894, 23.808], [4.146, 7.782, 16.464], [8.829, 3.227, 18.415], [7.565, 1.96, 16.056], [1.877, 9.381, 22.049], [7.123, 7.617, 18.382], [5.345, 0.784, 17.914], [7.123, 4.455, 23.881], [2.008, 8.745, 18.325], [3.619, 4.452, 23.883], [0.126, 8.265, 22.329], [5.371, 5.603, 23.447], [8.871, 4.122, 22.066], [8.815, 8.852, 18.206], [3.628, 9.691, 23.867], [8.876, 0.34, 23.455], [1.734, 5.072, 20.062], [5.37, 4.123, 22.071], [0.125, 4.455, 23.876], [7.125, 8.261, 22.333], [4.996, 9.691, 16.565], [0.122, 6.895, 23.801], [5.368, 6.85, 21.855], [3.544, 3.448, 20.138], [9.008, 4.707, 19.802], [5.38, 9.379, 22.052], [1.875, 6.854, 21.851], [0.085, 8.814, 20.25], [0.066, 6.073, 19.996], [7.12, 1.637, 23.838], [0.127, 9.692, 23.867], [0.125, 1.636, 23.828], [7.18, 2.05, 17.999], [3.627, 8.262, 22.33], [7.12, 6.895, 23.809], [5.244, 4.804, 19.899], [3.752, 4.426, 17.428], [4.861, 2.614, 16.142], [8.68, 0.7, 17.949], [8.867, 6.851, 21.852], [7.129, 9.692, 23.872], [7.143, 4.405, 20.471], [5.684, 3.256, 18.7], [0.248, 3.573, 20.253], [1.874, 5.603, 23.44], [6.812, 8.284, 16.468], [7.12, 3.008, 22.364], [3.508, 0.718, 19.61], [8.915, 10.179, 19.717], [8.872, 5.602, 23.442], [3.526, 6.003, 20.004], [5.237, 8.867, 18.468], [5.378, 0.34, 23.456], [1.878, 1.598, 21.875], [10.433, 1.951, 17.596], [8.875, 9.38, 22.05], [1.878, 0.341, 23.453], [8.52, 6.183, 18.459], [1.849, 9.973, 19.883], [3.635, 7.404, 18.49], [5.591, 6.32, 18.637], [5.653, 7.042, 14.904], [6.788, 8.242, 13.435], [3.377, 4.393, 14.896], [6.222, 10.417, 15.175], [10.341, 2.013, 14.284], [9.993, 7.961, 15.836], [1.902, 2.563, 17.793], [2.633, 5.046, 12.98], [0.297, 0.67, 19.318], [1.694, 4.662, 16.367], [0.04, 7.51, 18.28], [6.077, 1.872, 14.702], [0.044, 3.34, 16.046], [5.819, 5.131, 15.741], [6.723, 0.293, 12.103], [8.584, 9.868, 15.885], [3.396, 0.002, 15.708], [4.614, 1.773, 13.316], [4.789, 0.391, 11.981], [7.134, 8.688, 20.195], [1.229, 6.179, 14.723]]}, "structure_after_r2SCAN": {"cell_angstrom": [10.5, 10.5, 29.0], "elements": "Si O Si Si Si O O Si O O Si O O O O O Si O Si O O O O Si O Si Si O O O O Si O O O Si Si Si O O O Si Si Si Si O Si O O O O O O Si O O Si O O O O O O O O O Si O O Si O O Hf Hf O O O O Hf O Hf O O O O O O O Hf O O O O Hf Hf O O O Hf Hf O O Hf Hf O O O Hf O O O O O O O Hf Hf O Hf O O O O O O O O Hf O Hf O Hf Hf O O Hf O Hf O Hf O Hf Hf O Dy O O O Dy O O Dy O Dy Dy Sn O O O Dy O O Sn O O", "tags": "000101000001100001110101011000110100001110110110101011000011010011101011212221211122111211212222122122212211221122212211112211121211211221221111111111111111111111111", "positions_angstrom": [[4.517, 4.554, 6.108], [3.075, 4.313, 6.801], [4.161, 9.939, 6.125], [6.377, 7.983, 11.874], [8.043, 7.101, 6.191], [4.173, 0.699, 10.16], [4.951, 3.144, 5.452], [3.866, 0.668, 8.606], [1.1, 3.578, 8.468], [8.564, 9.489, 8.557], [5.426, 1.963, 6.469], [9.022, 10.444, 11.017], [8.447, 2.312, 12.078], [9.339, 2.092, 8.196], [1.422, 2.11, 6.361], [8.844, 5.83, 5.594], [1.598, 0.598, 6.942], [4.824, 8.692, 11.482], [2.229, 10.401, 14.301], [7.413, 8.359, 10.68], [9.036, 8.365, 6.253], [3.997, 4.905, 11.364], [6.899, 2.22, 7.034], [0.352, 7.843, 14.5], [2.257, 0.732, 8.42], [5.49, 5.248, 10.951], [8.746, 9.117, 10.125], [7.51, 6.721, 7.688], [4.508, 1.939, 7.822], [8.569, 0.456, 6.3], [0.53, 5.962, 11.434], [0.432, 7.603, 11.551], [5.689, 4.797, 7.215], [0.681, 3.816, 12.753], [2.621, 10.382, 5.906], [6.006, 6.187, 7.987], [9.541, 4.578, 6.31], [8.461, 1.982, 6.815], [2.041, 8.011, 11.505], [5.657, 5.987, 9.52], [10.077, 8.178, 10.317], [9.264, 9.726, 7.089], [10.19, 4.566, 11.74], [4.356, 4.435, 15.903], [1.624, 3.633, 6.915], [1.438, 1.096, 13.663], [8.188, 0.682, 12.192], [5.227, 0.574, 5.654], [6.098, 6.383, 11.968], [0.638, 4.596, 6.051], [9.9, 3.741, 10.382], [5.017, 7.252, 7.266], [1.506, 8.989, 14.519], [3.414, 8.329, 12.325], [9.304, 4.631, 7.943], [4.519, 5.859, 5.117], [5.155, 7.275, 5.64], [0.322, 10.137, 7.134], [8.73, 0.401, 13.678], [3.71, 7.16, 13.35], [6.736, 7.377, 5.256], [8.724, 4.839, 12.368], [4.384, 8.617, 5.219], [4.37, 9.854, 7.765], [10.245, 7.988, 12.953], [6.546, 3.992, 11.03], [7.553, 3.692, 12.264], [8.979, 3.137, 5.793], [1.526, 6.241, 17.866], [10.008, 3.449, 8.828], [3.301, 9.858, 12.995], [6.781, 3.578, 13.645], [3.357, 3.298, 22.138], [3.566, 2.572, 18.129], [8.6, 1.888, 21.652], [3.359, 1.926, 23.612], [1.61, 4.416, 21.835], [3.366, 8.931, 20.072], [-0.142, 3.302, 22.133], [6.847, 1.015, 19.667], [5.099, 10.474, 19.711], [10.208, 0.891, 15.963], [5.106, 1.888, 21.652], [3.355, 7.186, 23.583], [3.95, 7.985, 16.268], [8.561, 3.483, 18.21], [7.352, 2.111, 15.923], [1.612, 9.673, 21.824], [6.882, 7.856, 18.211], [5.12, 0.99, 17.713], [6.858, 4.747, 23.656], [1.758, 8.96, 18.106], [3.354, 4.744, 23.658], [-0.139, 8.556, 22.104], [5.106, 5.894, 23.222], [8.606, 4.413, 21.841], [8.575, 9.086, 18.009], [3.364, 9.982, 23.642], [8.61, 0.632, 23.23], [1.488, 5.257, 19.792], [5.106, 4.414, 21.846], [-0.14, 4.746, 23.65], [6.86, 8.553, 22.108], [4.785, 9.9, 16.368], [-0.143, 7.186, 23.576], [5.103, 7.141, 21.63], [3.272, 3.682, 19.927], [8.75, 4.952, 19.593], [5.115, 9.671, 21.827], [1.61, 7.146, 21.626], [-0.169, 9.039, 20.026], [-0.167, 6.288, 19.78], [6.855, 1.928, 23.613], [-0.138, 9.984, 23.642], [-0.14, 1.927, 23.603], [6.942, 2.265, 17.859], [3.362, 8.554, 22.105], [6.855, 7.186, 23.584], [4.973, 5.033, 19.667], [3.544, 4.679, 17.292], [4.594, 2.82, 15.995], [8.46, 0.938, 17.789], [8.602, 7.143, 21.626], [6.864, 9.983, 23.647], [6.879, 4.662, 20.235], [5.421, 3.442, 18.536], [-0.021, 3.789, 20.016], [1.609, 5.894, 23.214], [6.596, 8.52, 16.307], [6.855, 3.3, 22.139], [3.247, 0.941, 19.388], [8.687, 10.404, 19.531], [8.607, 5.894, 23.216], [3.258, 6.236, 19.793], [4.991, 9.09, 18.275], [5.113, 0.632, 23.231], [1.614, 1.89, 21.65], [10.186, 2.207, 17.427], [8.61, 9.671, 21.824], [1.613, 0.632, 23.228], [8.275, 6.428, 18.263], [1.601, 10.188, 19.66], [3.386, 7.629, 18.282], [5.351, 6.56, 18.443], [5.51, 7.194, 14.803], [6.702, 8.378, 13.366], [3.193, 4.618, 14.762], [5.978, 10.617, 14.946], [10.18, 2.157, 14.139], [9.803, 8.184, 15.683], [1.654, 2.858, 17.616], [2.501, 5.243, 12.839], [0.066, 0.901, 19.135], [1.462, 4.859, 16.168], [-0.205, 7.724, 18.066], [5.87, 2.098, 14.6], [-0.202, 3.539, 15.856], [5.664, 5.268, 15.626], [6.651, 0.384, 11.894], [8.369, 10.083, 15.767], [3.17, 0.222, 15.56], [4.496, 1.97, 13.154], [4.735, 0.487, 11.964], [6.881, 8.942, 19.991], [1.027, 6.371, 14.571]]}, "notes_on_the_results": {"known_limit": "Where our DFT code holds a lanthanide's 4f shell in the core, it uses pslibrary's PAW files with an added f projector. That projector was set by agreement with VASP, so a repeat in VASP isn't wholly independent. "}, "run_times": ["melt and quench of 2 cells with the learned potential PET-MAD, 64 runs (165 atoms): 2,145 to 5,283 s each on 4 vCPUs (AMD EPYC, Intel Xeon).", "r²SCAN relaxation in our DFT code, 126 runs (165 atoms): 118 to 1,327 s each on 16 vCPUs (AMD EPYC, Intel Xeon).", "HSE06 single point in our DFT code, 4 runs (165 atoms): 868 to 1,175 s each on 16 vCPUs (AMD EPYC, Intel Xeon)."]}